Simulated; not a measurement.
{"formula": "CsRbNaF3", "space_group": "P2_1/m", "property": "spin–orbit splittings at the band edges", "method": {"name": "r²SCAN with spin–orbit coupling", "program": "dft", "known_error": "In our tests on 11 semiconductors with no atom heavier than tellurium, r²SCAN's split-off energies were typically 5% under the measured ones (in Carrier and Wei, arXiv:cond-mat/0403409), while its gaps are usually too narrow, and its spin splittings have had only one test against measurement (Sakano et al., arXiv:1205.3005)."}, "notes": ["The bands, and so the gap, were made self-consistent with spin–orbit coupling, with no atom moved.", "The crystal has an inversion, which with time reversal keeps every level twofold, so no band's spins are split.", "The remaining notes are on the crystal's structure and ground state.", "The gap of a halide in r²SCAN is typically 25 to 35% too narrow, by our tests."], "values": {"r²SCAN_gap_without_the_coupling_eV": 6.34, "r²SCAN_gap_with_the_coupling_eV": 6.33, "valence_top_at": "Γ", "conduction_bottom_at": "Γ", "valence_spin_splitting_meV": 0, "valence_spin_splitting_coefficient_α_eV_Å": 0, "conduction_spin_splitting_meV": 0, "conduction_spin_splitting_coefficient_α_eV_Å": 0}, "structure": {"cell": {"a": 6.604, "b": 3.992, "c": 9.428, "beta": 102.44}, "sites": [["Cs", "2e", 0.1538, 0.25, 0.1755], ["Rb", "2e", 0.7372, 0.25, 0.4424], ["Na", "2e", 0.3787, 0.25, 0.8645], ["F", "2e", 0.0715, 0.25, 0.6872], ["F", "2e", 0.5424, 0.25, 0.6777], ["F", "2e", 0.6876, 0.25, 0.0394]], "relaxed_in": "r²SCAN", "starting_structure": "a calculated one from the Alexandria database"}, "ground_state": {"method": "r²SCAN", "program": "dft", "energy_above_hull_meV_per_atom": 32, "magnetic_order": "none"}, "notes_on_the_results": {"notes": ["Without the coupling, neither edge is a threefold level that lies clear of the other bands, so no split-off energy is given."]}, "run_times": {"this_property": ["r²SCAN+SOC single point with band energies (12 atoms, 36 k-points, with a search for the band edges over many further k-points): 10 s on 16 vCPUs (Intel Xeon)."]}}